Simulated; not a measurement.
{"formula": "Ba6Bi2SbN", "space_group": "P2_1/c", "property": "electric field gradients and quadrupole couplings", "method": {"name": "r²SCAN+rVV10", "program": "dft", "known_error": "In our tests on 74 crystals, 83 quadrupole couplings of various elements lay typically 10% from the measured ones, and within 25% four times in five, though small ones can be far off."}, "notes": ["The gradients are for atoms at rest. Vzz is the tensor's principal value of largest size. A coupling is the size of eQVzz/h, for the isotope's tabulated quadrupole moment Q (Stone, IAEA, INDC(NDS)-0833, 2021, and for Bi arXiv:2503.19488). A site's number counts its element's sites in the structure's order. The gradients are calculated with harder PAW data than usual, which can change the gradients at elements other than Bi by about a tenth.", "Spin–orbit coupling is left out, which can move the gradients at and beside Bi and Sb. In our tests it moved some heavy elements' by next to nothing, and Bi's in Bi₂Se₃ by over half.", "The remaining notes are on the crystal's structure and ground state.", "Without spin–orbit coupling, a narrow gap in r²SCAN+rVV10 of a compound of Sb, Te, Hg or Tl can be too wide as well as too narrow."], "structure": {"cell": {"a": 8.05, "b": 8.669, "c": 14.184, "beta": 124.24}, "sites": [["Ba", "4e", 0.1735, 0.0397, 0.275], ["Ba", "4e", 0.2651, 0.6713, 0.0498], ["Ba", "4e", 0.3906, 0.2153, 0.0563], ["Bi", "4e", 0.2744, 0.0718, 0.7501], ["Sb", "2a", 0, 0, 0], ["N", "2d", 0.5, 0, 0.5]], "relaxed_in": "r²SCAN+rVV10", "starting_structure": "a calculated one from the Alexandria database"}, "values": {"sites": {"Ba1": {"Vzz_1e21_V_per_m2": -19.9, "asymmetry": 0.61, "isotope": "137Ba", "quadrupole_coupling_size_MHz": 113, "highest_NQR_line_MHz": 60.2}, "Ba2": {"Vzz_1e21_V_per_m2": -19.6, "asymmetry": 0.06, "isotope": "137Ba", "quadrupole_coupling_size_MHz": 112, "highest_NQR_line_MHz": 55.9}, "Ba3": {"Vzz_1e21_V_per_m2": -17.6, "asymmetry": 0.11, "isotope": "137Ba", "quadrupole_coupling_size_MHz": 101, "highest_NQR_line_MHz": 50.4}, "Bi": {"Vzz_1e21_V_per_m2": -10.5, "asymmetry": 0.48, "Vzz_axis": "at 39° to its shortest bond (to Ba)", "isotope": "209Bi", "quadrupole_coupling_size_MHz": 107, "highest_NQR_line_MHz": 17.6}, "Sb": {"Vzz_1e21_V_per_m2": 6.34, "asymmetry": 0.56, "isotope": "121Sb", "quadrupole_coupling_size_MHz": 83.2, "highest_NQR_line_MHz": 23.7}, "N": {"Vzz_1e21_V_per_m2": 0.93, "asymmetry": 0.29, "isotope": "14N", "quadrupole_coupling_size_MHz": 0.459, "highest_NQR_line_MHz": 0.377}}}, "ground_state": {"method": "r²SCAN+rVV10", "program": "dft", "energy_above_hull_meV_per_atom": 126, "magnetic_order": "none"}, "notes_on_the_results": {"notes": ["By Löwdin's projections, Bi's p orbital along the axis of Vzz holds 1.31 electrons, and the two across it 1.31 each on average. These counts move charge from anions to cations, so they compare only between sites with like neighbours, and to about 0.03 electron. In our tests an imbalance of under 0.2 electron followed the gradient poorly."]}, "run_times": {"this_property": ["r²SCAN+rVV10 single point with electric field gradients (20 atoms, 60 k-points, 800 eV cutoff): 78 s on 16 vCPUs (AMD EPYC).", "r²SCAN+rVV10 single point (20 atoms, 60 k-points): 33 s on 16 vCPUs (AMD EPYC).", "Together these used 30 vCPU-minutes."]}}